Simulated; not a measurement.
{"formula": "LiCu2O2", "space_group": "Pnma", "property": "magnetic ground state among collinear orders", "method": {"name": "r²SCAN+U (U = 3 eV on Cu)", "program": "dft", "known_error": "It can choose the wrong order, or give one to a crystal that really has none, and on three antiferromagnets of divalent Cu in our tests, r²SCAN with a U made the strongest coupling 1.3 to 1.9 times the measured one. Its competing phases and elements may have used one too. Put on one zero, their energies agreed within 0.13 meV per atom in nine of ten, but about one magnetic run in fifty ended in another state."}, "notes": ["The moments are spins alone, and a site's is that within a sphere whose radius is about 0.4 of its atom's shortest bond.", "A label such as Cu1 counts that element's sites, in the structure's order.", "In our tests on ten oxides and oxychlorides of divalent Cu, the gap in r²SCAN with a U missed measured ones by 0.4 eV on average, and was from 1.0 too narrow to 0.4 too wide."], "caution": "Some of these results are doubtful; see the notes after them.", "structure": {"cell": {"a": 5.669, "b": 2.841, "c": 12.443}, "sites": [["Li", "4c", 0.1293, 0.25, 0.0718], ["Cu", "4c", 0.1229, 0.25, 0.4036], ["Cu", "4c", 0.1226, 0.25, 0.7562], ["O", "4c", 0.1161, 0.25, 0.6064], ["O", "4c", 0.1351, 0.25, 0.907]], "relaxed_in": "r²SCAN+U (U = 3 eV on Cu)", "starting_structure": "a calculated one from the Materials Project"}, "values": {"magnetic_order": "antiferromagnetic", "kind_of_order_is_decided_in_this_method": true, "net_moment_μB_per_formula_unit": 0.0, "site_moments_μB": {"Cu1": [0.64, -0.64], "O1": [0.17, -0.17], "O2": [0.17, -0.17]}, "list_of_orders": [{"order": "the ground state's order (spins opposed in none of the Cu1–Cu1 pairs at 2.84 Å, all at 3.12 Å and half at 4.76 Å)", "energy_meV_per_magnetic_atom": -4.6}, {"order": "spins opposed in none of the Cu1–Cu1 pairs at 2.84 Å, none at 3.12 Å and half at 4.76 Å", "energy_meV_per_magnetic_atom": -4.4}, {"order": "spins opposed in none of the Cu1–Cu1 pairs at 2.84 Å, all at 3.12 Å and all at 4.76 Å", "energy_meV_per_magnetic_atom": -1.1}, {"order": "spins opposed in none of the Cu1–Cu1 pairs at 2.84 Å, all at 3.12 Å and none at 4.76 Å", "energy_meV_per_magnetic_atom": -0.7}, {"order": "parallel spins", "energy_meV_per_magnetic_atom": 0}, {"order": "spins opposed in all of the Cu1–Cu1 pairs at 2.84 Å, half at 3.12 Å and half at 4.76 Å", "energy_meV_per_magnetic_atom": 14.4}]}, "measured": ["The measured magnetic order is antiferromagnetic, in an incommensurate helix, at 12 K, by neutron diffraction and NMR, on a single crystal (Kobayashi et al., arXiv:0904.4016, 2009).", "The measured ordered moment of its Cu atoms is 0.85 ± 0.15 μB, the largest in an elliptical helix, the least 0.45 μB, at 12 K, by NMR and neutron diffraction, on a single crystal (Kobayashi et al., arXiv:0904.4016, 2009).", "A real order can be non-collinear, or repeat over a longer distance than any of the few arrangements that are calculated.", "An ordered moment that is measured by neutrons includes the orbital part, and in an antiferromagnet is lowered by zero-point fluctuations of the spins, while a calculated one is the spin within a sphere."], "ground_state": {"method": "r²SCAN+U", "program": "dft", "energy_above_hull_meV_per_atom": 0}, "notes_on_the_results": {"notes": ["By their coarse meshes of k-points, the list's energies can be several meV off.", "Spins are parallel out to 2.84 Å, and opposed in all of the Cu1–Cu1 pairs at 3.12 Å.", "This is the lowest state found from 11 collinear starts. The list's distances and energies, per magnetic atom, are from rougher runs with fewer k-points, on the structure relaxed from parallel spins. With the full k-points, and relaxed only where that promised a gain, this state lies 4.6 meV per magnetic atom below parallel spins. Relaxing this order promised next to no gain, so its structure is the one to which the parallel start relaxed. The list leaves out further states, from −0.6 up. The atoms that count as magnetic here are half of the Cu.", "The electrons with a U may settle in several states, and this is the lowest that a search found in this cell."]}}